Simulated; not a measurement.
{"formula": "Am6VO12", "space_group": "R-3", "property": "orbital make-up of the electronic states", "method": {"name": "r²SCAN, with Löwdin's projections of the states", "program": "our DFT code", "known_error": "In our tests on 61 crystals, our DFT code and VASP agreed within 0.05 eV on a centre and 1 point on a share nine times in ten, but another choice of orbitals often changes a share by 10 to 60% of itself, and typically moves a centre by 0.1 eV, or by 0.3 for an early metal's d and 0.7 for a metal's p."}, "notes": ["Our DFT code projects the states on free atoms' orbitals, made orthogonal by Löwdin's method, and our own script averages over energy, so counts and shares are approximate.", "A shell's centre is the mean energy of the middle 80% of its filled states, over all its element's atoms, and its marks are the means around their 10% and 90% points. Its count includes its share of the bonds, so a formally empty shell has one too.", "What a shell has below the lowest energy that is counted, as in the 2s bands of N, O and F, is left out, so its count can be short.", "Energies are from the Fermi level, and states are counted down to −12 eV. A shell may have gaps between its marks, so its centre is a mean and needn't be a level. Weight in a distant band can pull a mark far out, and the centre too.", "In reality the 5f states of Am are much changed by spin–orbit coupling and by correlation, which are left out, so their figures are only a rough guide.", "Densities of states are of both spins, and are converged to about 5%, except beside narrow peaks and in dips. Those at the Fermi level are averaged over about 0.1 eV, so beside a steep edge they take in its tail.", "The rest of the states lies in shells that aren't named, such as most elements' outer s, or in no orbital, as between the atoms. Most metals' empty p shells aren't projected on, so their neighbours' counts and shares take in part of that weight.", "The d shell of Am is wide enough to take in part of the neighbours' states, so its weight in the filled states and at the Fermi level can be too high.", "The remaining notes are on the crystal's structure and ground state.", "Nearly all the compounds of Am from which the hull is built are copies of like elements' compounds, so a missing competing phase is likelier than usual.", "A partly filled 5f shell has several states in r²SCAN, and a calculation can end in one that is up to 0.1 eV per atom above the lowest, with another gap and another ranking of the magnetic orders. In our tests against measurement, r²SCAN bound trivalent americium too weakly, by about 0.8 eV for each Am atom, and tetravalent by 0.4. So it can make americium divalent where it really isn't.", "The ground state's moments on americium are the spins alone, without the orbital moments that spin–orbit coupling brings. In trivalent americium, the usual kind, the orbital moment cancels the spin, so americium may really have no moment.", "r²SCAN puts the filled 5f levels of americium too high and the empty ones too low, which can close a gap, and then makes its magnetic order unreliable.", "Without a U, r²SCAN can turn an insulating oxide or halide with moments into a metal.", "r²SCAN can give a metal moments that are too large, or that the real one lacks, and can choose the wrong order."], "caution": "The crystal's structure or ground state is in some doubt; see the notes after the results.", "values": {"filled_shells": {"Am 6d": {"electrons_per_atom": 1.2, "centre_eV": -4.65, "lower_mark_eV": -5.8, "upper_mark_eV": -2.6}, "Am 5f": {"electrons_per_atom": 6.2, "centre_eV": -1.09, "lower_mark_eV": -3.2, "upper_mark_eV": -0.4}, "V 3d": {"electrons_per_atom": 2.9, "centre_eV": -4.3, "lower_mark_eV": -5.7, "upper_mark_eV": -0.5}, "O 2p": {"electrons_per_atom": 4.7, "centre_eV": -4.09, "lower_mark_eV": -5.5, "upper_mark_eV": -2.6}}, "states_at_the_fermi_level_per_eV_per_atom": 0.49, "mean_states_per_eV_per_atom_in_ranges_from_the_fermi_level": {"−1.5 to 0 eV": 1.19, "−0.3 to 0 eV": 0.63, "0 to 0.3 eV": 0.4, "0 to 1.5 eV": 0.45}, "shares_at_the_fermi_level_percent": {"Am 5f": 72, "O 2p": 16, "V 3d": 8, "Am 6d": 3, "the rest": 2}, "states_at_the_fermi_level_per_eV_per_atom_of_its_element": {"Am 6d": 0.041, "Am 5f": 1.11, "V 3d": 0.73, "O 2p": 0.12}}, "structure": {"cell": {"a": 9.872, "c": 9.509}, "sites": [["Am", "18f", 0.052, 0.2597, 0.6579], ["V", "3a", 0, 0, 0], ["O", "18f", 0.035, 0.2264, 0.4024], ["O", "18f", 0.0423, 0.1862, 0.894]], "relaxed_in": "r²SCAN", "starting_structure": "a guess, made by putting other elements into a known structure and scaling its cell"}, "ground_state": {"method": "r²SCAN", "program": "our DFT code", "energy_above_hull_meV_per_atom": 22, "magnetic_order": "ferromagnetic"}, "notes_on_the_results": {"notes": ["Within 1.5 eV of the Fermi level the density of states, per eV and atom and averaged over about 0.1 eV, is highest (2.33) at −0.85 eV. It stays above half of that from −1.03 to −0.58 eV. Within 1.5 eV of the Fermi level it is lowest (0.029) at the upper end of that range.", "The remaining notes are on the crystal's structure and ground state.", "The V ions lie on a symmetry axis and, by a rough count from the net moment, may have their d level partly filled, and no run started from a Jahn–Teller distortion that alternates from ion to ion. So r²SCAN could have missed a gap that needs such a distortion, or an order of the orbitals or charges.", "Spin–orbit coupling takes the ground state's density of states at the Fermi level from 0.49 to 0.61 per eV per atom."]}, "run_times": {"this_property": ["Our DFT code, r²SCAN single point with density of states (19 atoms, 6×6×6 k-mesh, 11×11×11 k-mesh for the density of states, spin-polarised): 3.7 min on 16 vCPUs (Intel Xeon)."]}}